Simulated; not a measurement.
{"property": "capture of carriers at a defect's level", "host": "wurtzite GaN", "formula": "GaN", "space_group": "P6_3mc", "defect": "B on a site of Ga next to a vacancy of Ga", "symbol": "B_Ga–v_Ga", "level": "(+1/0)", "series": ["Capture at the levels of B_Ga–v_Ga in wurtzite GaN", "Capture at the (+1/0) level of B_Ga in wurtzite GaN, alone and with a neighbouring defect", "Capture at the (+1/0) level of v_Ga in wurtzite GaN, alone and with a neighbouring defect"], "method": "Every value is calculated by DFT, and not measured, in our plane-wave PAW DFT code. Each is under its method's name: the screened hybrid HSE06; DD-r²SCAN, which is r²SCAN with a share of 1/ε∞ = 0.184 of unscreened exact exchange; the middle-range hybrid HISS; or plain r²SCAN, whose gap is too narrow. The cell has 156 sites, on r²SCAN's lattice, with one mean-value k-point and smooth cutoffs centred on 480 eV (HSE06 and HISS) and 510 eV (DD-r²SCAN and r²SCAN). Each charge's start came from a search of many sites, shapes and spins in r²SCAN and HSE06, on an earlier build. HSE06 relaxed those starts. To find two states that a downhill path joins, one charge's structure is then given the other charge and relaxed. Each method relaxed both states at those spins, and followed each along the line through the minima, with closed shells kept unpolarised. Lower electronic states were searched for at both minima's structures, and not at the other points. The points take a looser SCF tolerance than the default, which moved a test's energy by under 0.2 meV. Where the carrier leaves its orbital on the defect, the difference of the two curves is extended as a straight line. Levels have Kumagai and Oba's correction (Phys. Rev. B 89, 195205), and count from that method's own band edges. The ions beyond the cell are added, as a second vibration that a point charge displaces, to the relaxation energies, Huang–Rhys factors, light, barriers and cross-sections. Cross-sections follow Alkauskas, Yan and Van de Walle (Phys. Rev. B 90, 075202), on each method's anharmonic curves. All take HSE06's electron–phonon coupling with the bands within 26 meV of the edge, uncorrected for the cell's charge, and a point charge's Sommerfeld factor at HSE06's harmonic mean mass. That analysis is by our own code. There is no spin–orbit coupling, dispersion term, vibrational entropy or narrowing of the gap by vibrations.", "lab_check": {"result": "This kind missed most of the marks that were set before it was compared with measurements. Only its levels passed. The figures are HSE06's, mostly for Si, Ge and GaN, and no gate oxide or silicon nitride was checked.", "levels": "Passed in HSE06 and DD-r²SCAN, and missed in the other two. 55 of 57 were found, and missed by 0.13 eV on average (10% of the gap), and by up to 0.67. DD-r²SCAN's missed by 0.13, HISS's by 0.18 and r²SCAN's by 0.28. Differences within a host missed by 0.14 eV, which is 90% of their mean size, though those over 0.2 eV had the right sign in 93% of pairs. The only three in oxides (Ga₂O₃ and ZnO) were all about 0.4 eV too shallow (34 to 71% of their depth). HSE06's gaps of GaN and AlN are 8% too narrow, and the other hybrids' 5 to 16% too wide. Oxides' gaps may be further off.", "relaxation_energies": "Missed. 20 were too large by 0.17 eV on average (53% of the measured mean), as an offset and not a factor, and the other hybrids' were larger still. In GaN about 0.07 eV of that comes from how the measured ones are defined. Changes within a host were good to 28%, and those over 0.1 eV had the right sign in 96% of pairs. Ten phonon energies were 37% too low, largely as they leave out the ions beyond the cell.", "light": "Missed. All 16 energies were too low, by 0.45 eV on average (17%; DD-r²SCAN's missed by 12% and HISS's by 11%) and by up to 1.3 in ZnO, though changes over 0.2 eV within a host all had the right sign. Ten widths in GaN were within 11% on average, but their order was unreliable.", "cross_sections": "Missed badly. 30 of 44 got a value. The 16 that release under three times their relaxation energy were off by a median factor of 10, and by up to 10⁵. The other 14 were off by a median factor of about 6,000, and by up to 10¹⁰ or more, nearly all too low, as were all 7 at attractive centres.", "barriers": "Missed. The cross-sections' own had a value for only 11, which missed by 0.02 eV on average, or as much as their size. Of the 16 classical barriers on the curves, 8 were under 0.1 eV, and the rest were 0.12 to 2.3 eV. So a high barrier or a small cross-section here doesn't show that the real capture is slow."}, "known_error": "A random sample, of 69 levels of 25 defects, was repeated in HSE06 in a cell about twice as large, at one k-point. In gaps over 2 eV the levels moved by 0.3% of the gap on average, the relaxation energies by 1.5% of their mean and the barriers by 5% of theirs. In narrower gaps those were 1.3%, 7% and 27%, the last mostly in a few cases. Cross-sections typically moved under twofold, but at worst by over 10⁵ (in Ge). By the later, fuller set of those repeats, about one in nine distances between the minima, and one in seven Huang–Rhys factors, moved by 10% or more. Searching 26 crossings in all coordinates changed their barriers by about 20% of their mean, and lowered 5 by over 0.1 eV. In a small cell, VASP's HSE06 repeated 172 sums of the two relaxation energies to 0.3% of their mean in the wider gaps, and to 0.5% in the narrower. In one more it ended in another electronic state, and was 55% higher. A barrier that rests on an extended curve is rough. Searching 61 defects again, with three times the random moves, found a lower state at 7 of their 183 stable charges (4%).", "definitions": "Q is the mass-weighted distance along the straight line from the higher charge's minimum (x = 0) to the lower's (x = 1). A charge's relaxation energy is its energy at the other's structure above its own minimum. Its phonon energy is from the cell's curvature along Q about that minimum, and its Huang–Rhys factor counts the phonons in its relaxation. A barrier on the curves is the least classical energy at which the two states meet, with the carrier at its band's edge. Tunnelling or a crossing off the line can make a real activation energy far lower, and a repulsive centre's field adds to it. Marcus's is (released − λ)²/4λ, for the mean relaxation energy λ, where the two are within twofold. A capture is inverted if it releases more than the final charge's relaxation energy. Light's energies are vertical ones, between the level and that band's edge. They're given where they lie in the gap and both charges keep the carrier on the defect, and don't show that it glows. A width is at half height, for a Gaussian. It takes one vibration along the line for all those in the cell, and so is narrower than they would give wherever soft and stiff ones both take part. A cross-section is for direct capture by many phonons alone, into one final structure, and is the coefficient over √(3kT/m), with the density-of-states mass. It leaves out capture through excited or hydrogen-like states, other vibrations, Auger capture and light, so a real one can be far larger. The carrier is taken to be in its band, though many oxides trap holes by themselves. A host's atom between the sites, with an empty site beside it, has sometimes just swung aside by about 1 Å, with its bonds whole. A small v is a vacancy.", "notes_with_values_in_HSE06_unless_they_name_another_method": ["Some of these results are doubtful; see the notes after them."], "band_gap_eV": {"HSE06": 3.21, "DD-r²SCAN": 3.69, "HISS": 4.06, "r²SCAN": 2.36}, "level_above_valence_band_eV": {"HSE06": 0.76, "DD-r²SCAN": 1.08, "HISS": 1.29, "r²SCAN": 0.11}, "distance_between_the_minima_u½Å": {"HSE06": 1.75, "DD-r²SCAN": 1.83, "HISS": 1.92, "r²SCAN": 1.23}, "longest_move_of_an_atom_Å": {"HSE06": 0.18, "DD-r²SCAN": 0.18, "HISS": 0.17, "r²SCAN": 0.07}, "part_of_each_relaxation_energy_from_ions_beyond_the_cell_eV": 0.14, "states": [{"charge": 1, "net_spin_μB": 2, "structure_in_HSE06": "One B lies on a 4-fold site of Ga, with 4 N at 1.60 to 1.67 Å. A 4-fold site of Ga is empty, 3.28 Å from the B.", "relaxation_energy_eV": {"HSE06": 0.53, "DD-r²SCAN": 0.6, "HISS": 0.71, "r²SCAN": 0.3}, "phonon_energy_meV": {"HSE06": 33, "DD-r²SCAN": 34, "HISS": 36, "r²SCAN": 30}, "Huang_Rhys_factor": {"HSE06": 13.0, "DD-r²SCAN": 15.0, "HISS": 17.0, "r²SCAN": 6.9}}, {"charge": 0, "net_spin_μB": 3, "structure_in_HSE06": "One B lies on a 4-fold site of Ga, with 4 N at 1.60 to 1.66 Å. A 4-fold site of Ga is empty, 3.27 Å from the B.", "relaxation_energy_eV": {"r²SCAN": 0.31}, "phonon_energy_meV": {"HSE06": 29, "DD-r²SCAN": 32, "HISS": 36, "r²SCAN": 31}, "Huang_Rhys_factor": {"HSE06": 10.0, "DD-r²SCAN": 11.0, "HISS": 15.0, "r²SCAN": 7.1}}], "electron_capture": {"reaction": "B_Ga–v_Ga(+1) + e⁻ → B_Ga–v_Ga(0)", "centre": "attractive", "energy_released_eV": {"HSE06": 2.45, "DD-r²SCAN": 2.61, "HISS": 2.77, "r²SCAN": 2.25}, "barrier_rests_on_an_extended_curve_in": "HSE06, DD-r²SCAN and HISS", "barrier_on_the_curves_eV": {"HSE06": "1.4 to over 2.5, by whether the extension is straight or follows the carrier's eigenvalue, whose 1.4 is usually the nearer", "DD-r²SCAN": "1.5 to over 2.5, by whether the extension is straight or follows the carrier's eigenvalue, whose 1.5 is usually the nearer", "HISS": "1.4 to 1.7, by whether the extension is straight or follows the carrier's eigenvalue, whose 1.4 is usually the nearer", "r²SCAN": "over 2.5"}, "Marcus's_barrier_eV": {"HSE06": 2.17, "DD-r²SCAN": 2.08, "HISS": 1.63, "r²SCAN": "over 2.5"}, "emitted_light_eV": {"HSE06": 2.06, "DD-r²SCAN": 2.16, "HISS": 2.13, "r²SCAN": 1.94}, "its_width_at_0_K_eV": {"r²SCAN": 0.32}, "absorbed_light_that_frees_the_carrier_eV": {"HSE06": 2.98, "DD-r²SCAN": 3.21, "HISS": 3.48}, "no_cross_section": "No usable electron–phonon coupling was obtained."}, "hole_capture": {"reaction": "B_Ga–v_Ga(0) + h⁺ → B_Ga–v_Ga(+1)", "centre": "neutral", "energy_released_eV": {"HSE06": 0.76, "DD-r²SCAN": 1.08, "HISS": 1.29, "r²SCAN": 0.11}, "barrier_rests_on_an_extended_curve_in": "HSE06", "barrier_on_the_curves_eV": {"HSE06": 0.02, "DD-r²SCAN": 0.09, "r²SCAN": 0.03}, "Marcus's_barrier_eV": {"HSE06": 0.05, "DD-r²SCAN": 0.15, "HISS": 0.14, "r²SCAN": 0.03}, "emitted_light_eV": {"HSE06": 0.24, "DD-r²SCAN": 0.48, "HISS": 0.58}, "its_width_at_0_K_eV": {"HISS": 0.43}, "absorbed_light_that_frees_the_carrier_eV": {"HSE06": 1.15, "DD-r²SCAN": 1.53, "HISS": 1.92, "r²SCAN": 0.43}, "no_cross_section": "No usable electron–phonon coupling was obtained."}, "agreement_between_methods": {"the_level_lies": {"in the gap's lower half": "HSE06, DD-r²SCAN, HISS and r²SCAN"}, "the_electron's_capture_is": {"inverted": "HSE06, DD-r²SCAN, HISS and r²SCAN"}, "the_hole's_capture_is": {"inverted": "HSE06, DD-r²SCAN and HISS", "not inverted": "r²SCAN"}, "range_of_λ_among_the_hybrids_as_percent_of_its_mean": 39}, "atoms_in_HSE06": {"orbital_that_takes_the_carrier": "By Löwdin's projections at x = 0.5 and one k-point, which can make like atoms differ, it has 79% on N6 (mostly p), and 3% on the half of the atoms that is furthest from the defect.", "bonds_and_near_distances_that_change_most_Å_from_+1_to_0": ["N6–N7 3.583 → 3.420", "N5–N6 3.546 → 3.384", "N1–N6 3.612 → 3.478", "N6–Ga3 1.945 → 1.888", "N6–Ga1 1.941 → 1.886", "Ga2–N6 1.940 → 1.885", "Ga1–N8 1.983 → 2.021", "Ga3–N10 1.950 → 1.984", "Ga2–N9 1.948 → 1.981"], "shortest_distances_between_a_vacancy's_neighbours_Å": ["N–N 3.55 → 3.38 (3.18 in the perfect crystal)", "N–N 3.58 → 3.42 (3.18 in the perfect crystal)", "N–N 3.61 → 3.48 (3.18 in the perfect crystal)", "N–N 3.60 → 3.56 (3.18 in the perfect crystal)", "N–N 3.63 → 3.61 (3.18 in the perfect crystal)", "N–N 3.94 → 3.92 (3.18 in the perfect crystal)"], "columns": "atom | place at x = 0, in Å from the defect's middle | move to x = 1, in Å | moments at x = 0 and 1, in μB | Bader charges likewise", "nearest_atoms": ["B1 | -0.82 -1.42 0.00 | 0.00 0.01 0.01 | 0.02 0.02 | 2.20 2.19", "N1 | -1.01 0.04 -0.62 | 0.01 0.00 0.00 | 0.75 0.73 | -1.34 -1.36", "N2 | -2.16 -2.17 -0.56 | 0.00 0.00 0.00 | 0.07 0.06 | -1.76 -1.76", "N3 | 0.56 -2.14 -0.55 | 0.00 0.00 0.00 | 0.01 0.00 | -1.78 -1.78", "N4 | -0.79 -1.36 1.67 | 0.00 0.00 0.00 | 0.01 0.00 | -1.77 -1.78", "N5 | 2.60 0.40 -0.71 | -0.01 0.01 0.01 | 0.77 0.72 | -1.21 -1.24", "N6 | 0.82 1.42 2.18 | 0.01 0.01 -0.18 | -0.74 0.21 | -1.22 -1.57", "N7 | 0.82 3.52 -0.73 | 0.00 -0.02 0.01 | 0.77 0.72 | -1.21 -1.25", "Ga1 | -0.82 0.43 2.50 | 0.08 0.05 -0.04 | -0.02 0.01 | 1.69 1.68", "Ga2 | 2.46 0.47 2.60 | -0.08 0.05 -0.04 | -0.02 0.01 | 1.70 1.69", "Ga3 | 0.82 3.32 2.60 | 0.00 -0.09 -0.04 | -0.02 0.01 | 1.70 1.69", "N8 | -0.78 0.48 4.48 | -0.01 0.00 0.00 | -0.04 0.01 | -1.66 -1.68", "N9 | 2.42 0.50 4.54 | 0.00 0.00 -0.01 | -0.03 0.01 | -1.67 -1.69", "N10 | 0.82 3.28 4.55 | 0.00 0.00 -0.01 | -0.03 0.01 | -1.67 -1.68"]}, "curves_in_HSE06": {"columns": "x | Q in u½Å | the cell's energy in eV above its own minimum, of B_Ga–v_Ga(+1) | of B_Ga–v_Ga(0). Brackets mark a point that the curve leaves out, as one charge's electrons are changing their state there or before it, and a dash one that wasn't obtained.", "points": ["-2.58 | -4.51 | 2.592 | (3.460)", "-1.88 | -3.30 | 1.396 | (2.135)", "-1.23 | -2.16 | 0.600 | (1.206)", "-0.60 | -1.05 | 0.142 | (0.594)", "0.00 | 0.00 | 0.000 | (0.244)", "0.25 | 0.44 | 0.024 | 0.146", "0.50 | 0.88 | 0.097 | 0.069", "0.75 | 1.31 | 0.217 | 0.018", "1.00 | 1.75 | 0.382 | 0.000", "1.70 | 2.97 | (1.039) | 0.165", "2.32 | 4.06 | (1.563) | 0.611", "2.97 | 5.20 | – | 1.401", "3.66 | 6.42 | – | 2.598"]}, "host_crystal": {"primitive_cell_Å": ["3.1839 0.0000 0.0000", "-1.5920 2.7574 0.0000", "0.0000 0.0000 5.1846"], "supercell_matrix": [[3, -1, 1], [-2, -3, 2], [1, -2, -2]], "nearest_image_Å": 12.6, "means_over_directions_in_r²SCAN": {"optical_permittivity": 5.43, "static_permittivity": 9.95, "mean_longitudinal_optical_phonon_meV": 91}, "masses_of_one_band_and_valley_in_HSE06": {"electron": {"density_of_states": 0.2, "harmonic_mean": 0.2}, "hole": {"density_of_states": 1.4, "harmonic_mean": 0.51}}}, "notes_on_the_results": {"notes_with_values_in_HSE06_unless_they_name_another_method": ["The search for starts, in HSE06 or r²SCAN, met a state well under its own lowest B_Ga–v_Ga(+1), at this charge or another, in which the host had rearranged further or another defect had formed. That state wasn't taken as a start.", "B_Ga–v_Ga(+1) has opposed moments, and may be a broken-symmetry stand-in for its true spin state.", "In the search for starts B_Ga–v_Ga(0) had another spin within 0.1 eV, so its spin is undecided.", "In HSE06, DD-r²SCAN and HISS B_Ga–v_Ga(0) changes its electronic state on the way to the conduction band, probably as its remaining hole hops to the carrier's atom. Its curve is extended from before that change."]}, "run_times": ["HSE06 relaxation and search for lower electronic states in our DFT code, 3 runs (155 atoms): 27 to 31 s each on one H100.", "HSE06 in our DFT code: both charges' relaxations, the points of both curves, and the searches for lower electronic states (155 atoms): 199 s on one H100.", "HSE06 relaxation of the perfect supercell, and band edges in the primitive cell, in our DFT code (156 atoms): 19 s on one H200.", "HSE06 electron–phonon couplings with the band edges in our DFT code (155 atoms): 99 s on one H100.", "DD-r²SCAN in our DFT code: both charges' relaxations, the points of both curves, and the searches for lower electronic states (155 atoms): 260 s on one H100.", "DD-r²SCAN relaxation of the perfect supercell, and band edges in the primitive cell, in our DFT code (156 atoms): 17 s on one H200.", "HISS in our DFT code: both charges' relaxations, the points of both curves, and the searches for lower electronic states (155 atoms): 274 s on one H100.", "HISS relaxation of the perfect supercell, and band edges in the primitive cell, in our DFT code (156 atoms): 28 s on one H200.", "r²SCAN in our DFT code: both charges' relaxations, the points of both curves, and the searches for lower electronic states (155 atoms): 1,660 s on 32 vCPUs (AMD EPYC 9755).", "r²SCAN relaxation of the perfect supercell, and band edges in the primitive cell, in our DFT code (156 atoms): 12 s on one H200."]}